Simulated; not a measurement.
{"material": "amorphous Y₂Zn₂O₅ on 4H-SiC", "family": "amorphous insulators on GaN and silicon carbide", "design": {"channel": "4H-SiC", "host": "Y", "guest": "Zn", "share": 0.5, "nitrogen": 0}, "what": "one periodic stack of amorphous Y₂Zn₂O₅ and 4H-SiC(0001), with two interfaces", "formula": "Y24Zn24C120H24O72Si120", "method": "Quenched from the melt with the learned potential PET-MAD, and partly relaxed in r²SCAN with the channel's inner planes held. The barriers use this stack's line-up, HSE06 edges for the channel, and dielectric-dependent PBE0 edges for the vibrating glass. The channel is two mirrored halves, whose backs are capped with hydrogen and face each other across a gap.", "check_against_measurements": {"summary": "Barriers for holes were compared with 18 photoemission values from three groups, mostly of simple oxides on GaN. A change of insulator within one group's values was 0.63 eV off, against 1.03 eV for predicting no change, but among the metal oxides alone it was hardly better than predicting no change. Barriers for electrons failed the same check (1.6 eV off, no better than no change), and oxynitrides, the interface's own dipole and the other properties are unchecked.", "properties": {"barrier for holes": {"bar": "missed, with an error in a change of 0.63 eV, where 0.5 was allowed and predicting no change gives 1.03", "least_change_taken_as_resolved": "0.65 eV"}}, "failed": {"barrier for electrons": "an error in a change of 1.63 eV, against a bar of 0.50 and 1.60 for predicting no change"}}, "known_limit": "Against 12 measured cases on GaN and SiC, ten of this method's conduction edges were within about 0.8 eV, as often high as low. MgO's was about 3 eV too low, and that of an oxide of Al and Ti 1.5 eV too high. So a change in the barrier for electrons between insulators was no better than predicting none.", "caveats": ["By our own rule, a cell is partly crystallised if its cations' strongest Bragg peak is over half a perfect crystal's. Glassy ones have 0.15 to 0.4 of it, and some lie between.", "The hybrid's gaps of these glasses can miss those of real films by about 2 eV either way. Silica's is 9.9 eV against a measured 8.9 (Afanas'ev and Stesmans, 2000), and MgO's barriers on GaN are 2.3 eV for holes and 0.1 for electrons, against a measured 1.2 and 2.8 (Supardan and colleagues, 2019)."], "quench_ps": 14.1, "partly_crystallised": false, "strongest_bragg_peak_of_the_cations": 0.213, "barriers_ev": {"electrons": -0.864, "holes": 2.262}, "r2scan_gap_at_one_k_point_ev": 1.553, "largest_force_left_ev_angstrom": 0.611, "structure_from_learned_potential": {"lattice_angstrom": [[9.228, 5.328, 0.0], [-9.228, 5.328, 0.0], [0.0, 0.0, 46.696]], "sites_fractional": [["Si", 0.0024, 0.5003, 0.5879], ["Si", 0.1666, 0.8345, 0.5865], ["Si", 0.998, 0.9971, 0.5861], ["Si", 0.1626, 0.3315, 0.5874], ["Si", 0.3296, 0.6638, 0.5874], ["Si", 0.3326, 0.1646, 0.5875], ["Si", 0.4965, 0.4961, 0.5878], ["Si", 0.6649, 0.8309, 0.5872], ["Si", 0.4982, 0.9964, 0.5877], ["Si", 0.6655, 0.3307, 0.5874], ["Si", 0.8345, 0.6658, 0.5866], ["Si", 0.8349, 0.1671, 0.5866], ["C", 0.166, 0.6664, 0.5732], ["C", 0.3347, 0.0001, 0.5733], ["C", 0.1657, 0.1659, 0.5736], ["C", 0.3307, 0.4976, 0.5738], ["C", 0.4977, 0.8305, 0.5737], ["C", 0.5001, 0.3317, 0.5736], ["C", 0.6651, 0.6638, 0.5738], ["C", 0.8314, 0.9984, 0.5732], ["C", 0.6652, 0.1645, 0.5738], ["C", 0.8329, 0.4973, 0.5741], ["C", 0.999, 0.8321, 0.5725], ["C", 0.9998, 0.3335, 0.573], ["Si", 0.1665, 0.6664, 0.5332], ["Si", 0.3338, 0.0002, 0.5332], ["Si", 0.1666, 0.1668, 0.5333], ["Si", 0.3327, 0.4995, 0.5334], ["Si", 0.4993, 0.8328, 0.5334], ["Si", 0.5001, 0.3331, 0.5334], ["Si", 0.6662, 0.666, 0.5334], ["Si", 0.8328, 0.9996, 0.5331], ["Si", 0.6661, 0.1663, 0.5333], ["Si", 0.8332, 0.4993, 0.5334], ["Si", 0.9998, 0.8331, 0.5328], ["Si", 0.0002, 0.3337, 0.5331], ["C", 0.1667, 0.5, 0.5196], ["C", 0.3333, 0.8333, 0.5196], ["C", 0.1667, 1.0, 0.5196], ["C", 0.3333, 0.3333, 0.5196], ["C", 0.5, 0.6667, 0.5196], ["C", 0.5, 0.1667, 0.5196], ["C", 0.6667, 0.5, 0.5196], ["C", 0.8333, 0.8333, 0.5196], ["C", 0.6667, 1.0, 0.5196], ["C", 0.8333, 0.3333, 0.5196], ["C", 0.0, 0.6667, 0.5196], ["C", 0.0, 0.1667, 0.5196], ["Si", 0.1667, 0.5, 0.479], ["Si", 0.3333, 0.8333, 0.479], ["Si", 0.1667, 1.0, 0.479], ["Si", 0.3333, 0.3333, 0.479], ["Si", 0.5, 0.6667, 0.479], ["Si", 0.5, 0.1667, 0.479], ["Si", 0.6667, 0.5, 0.479], ["Si", 0.8333, 0.8333, 0.479], ["Si", 0.6667, 1.0, 0.479], ["Si", 0.8333, 0.3333, 0.479], ["Si", 0.0, 0.6667, 0.479], ["Si", 0.0, 0.1667, 0.479], ["C", 0.1667, 0.6667, 0.4655], ["C", 0.3333, 0.0, 0.4655], ["C", 0.1667, 0.1667, 0.4655], ["C", 0.3333, 0.5, 0.4655], ["C", 0.5, 0.8333, 0.4655], ["C", 0.5, 0.3333, 0.4655], ["C", 0.6667, 0.6667, 0.4655], ["C", 0.8333, 0.0, 0.4655], ["C", 0.6667, 0.1667, 0.4655], ["C", 0.8333, 0.5, 0.4655], ["C", 0.0, 0.8333, 0.4655], ["C", 0.0, 0.3333, 0.4655], ["Si", 0.1667, 0.6667, 0.4251], ["Si", 0.3333, 0.0, 0.4251], ["Si", 0.1667, 0.1667, 0.4251], ["Si", 0.3333, 0.5, 0.4251], ["Si", 0.5, 0.8333, 0.4251], ["Si", 0.5, 0.3333, 0.4251], ["Si", 0.6667, 0.6667, 0.4251], ["Si", 0.8333, 0.0, 0.4251], ["Si", 0.6667, 0.1667, 0.4251], ["Si", 0.8333, 0.5, 0.4251], ["Si", 0.0, 0.8333, 0.4251], ["Si", 0.0, 0.3333, 0.4251], ["C", 1.0, 0.5, 0.4117], ["C", 0.1667, 0.8333, 0.4117], ["C", 0.0, 0.0, 0.4117], ["C", 0.1667, 0.3333, 0.4117], ["C", 0.3333, 0.6667, 0.4117], ["C", 0.3333, 0.1667, 0.4117], ["C", 0.5, 0.5, 0.4117], ["C", 0.6667, 0.8333, 0.4117], ["C", 0.5, 1.0, 0.4117], ["C", 0.6667, 0.3333, 0.4117], ["C", 0.8333, 0.6667, 0.4117], ["C", 0.8333, 0.1667, 0.4117], ["Si", 1.0, 0.5, 0.3712], ["Si", 0.1667, 0.8333, 0.3712], ["Si", 0.0, 0.0, 0.3712], ["Si", 0.1667, 0.3333, 0.3712], ["Si", 0.3333, 0.6667, 0.3712], ["Si", 0.3333, 0.1667, 0.3712], ["Si", 0.5, 0.5, 0.3712], ["Si", 0.6667, 0.8333, 0.3712], ["Si", 0.5, 1.0, 0.3712], ["Si", 0.6667, 0.3333, 0.3712], ["Si", 0.8333, 0.6667, 0.3712], ["Si", 0.8333, 0.1667, 0.3712], ["C", 0.1667, 0.6667, 0.3577], ["C", 0.3333, 0.0, 0.3577], ["C", 0.1667, 0.1667, 0.3577], ["C", 0.3333, 0.5, 0.3577], ["C", 0.5, 0.8333, 0.3577], ["C", 0.5, 0.3333, 0.3577], ["C", 0.6667, 0.6667, 0.3577], ["C", 0.8333, 0.0, 0.3577], ["C", 0.6667, 0.1667, 0.3577], ["C", 0.8333, 0.5, 0.3577], ["C", 0.0, 0.8333, 0.3577], ["C", 0.0, 0.3333, 0.3577], ["H", 0.1667, 0.6667, 0.3348], ["H", 0.3333, 0.0, 0.3348], ["H", 0.1667, 0.1667, 0.3348], ["H", 0.3333, 0.5, 0.3348], ["H", 0.5, 0.8333, 0.3348], ["H", 0.5, 0.3333, 0.3348], ["H", 0.6667, 0.6667, 0.3348], ["H", 0.8333, 0.0, 0.3348], ["H", 0.6667, 0.1667, 0.3348], ["H", 0.8333, 0.5, 0.3348], ["H", 0.0, 0.8333, 0.3348], ["H", 0.0, 0.3333, 0.3348], ["Si", 0.0024, 0.5023, 0.9991], ["Si", 0.1691, 0.8368, 0.9996], ["Si", 0.9998, 0.0058, 0.9987], ["Si", 0.1704, 0.3378, 0.0002], ["Si", 0.3379, 0.6709, 0.999], ["Si", 0.3328, 0.1696, 0.998], ["Si", 0.5033, 0.5066, 0.0001], ["Si", 0.6679, 0.8386, 0.0002], ["Si", 0.5037, 0.004, 0.9973], ["Si", 0.6646, 0.339, 0.9993], ["Si", 0.8357, 0.6704, 0.0009], ["Si", 0.832, 0.1714, 0.0007], ["C", 0.1687, 0.6693, 0.0128], ["C", 0.3364, 0.0043, 0.0118], ["C", 0.1674, 0.1689, 0.0129], ["C", 0.3358, 0.5041, 0.0135], ["C", 0.5013, 0.8383, 0.0131], ["C", 0.4975, 0.336, 0.013], ["C", 0.6694, 0.6715, 0.0139], ["C", 0.8348, 0.0046, 0.0134], ["C", 0.6653, 0.1709, 0.0131], ["C", 0.8354, 0.5026, 0.0131], ["C", 0.0024, 0.8393, 0.013], ["C", 0.0022, 0.337, 0.0134], ["Si", 0.167, 0.667, 0.0534], ["Si", 0.3344, 0.001, 0.053], ["Si", 0.1669, 0.1668, 0.0535], ["Si", 0.3338, 0.5007, 0.0538], ["Si", 0.5, 0.8345, 0.0535], ["Si", 0.4991, 0.3333, 0.0535], ["Si", 0.6669, 0.6674, 0.054], ["Si", 0.8338, 0.0007, 0.0538], ["Si", 0.6658, 0.167, 0.0535], ["Si", 0.8338, 0.5001, 0.0536], ["Si", 0.0006, 0.8348, 0.0536], ["Si", 0.0004, 0.3342, 0.0538], ["C", 0.1667, 0.5, 0.0673], ["C", 0.3333, 0.8333, 0.0673], ["C", 0.1667, 1.0, 0.0673], ["C", 0.3333, 0.3333, 0.0673], ["C", 0.5, 0.6667, 0.0673], ["C", 0.5, 0.1667, 0.0673], ["C", 0.6667, 0.5, 0.0673], ["C", 0.8333, 0.8333, 0.0673], ["C", 0.6667, 1.0, 0.0673], ["C", 0.8333, 0.3333, 0.0673], ["C", 0.0, 0.6667, 0.0673], ["C", 0.0, 0.1667, 0.0673], ["Si", 0.1667, 0.5, 0.1078], ["Si", 0.3333, 0.8333, 0.1078], ["Si", 0.1667, 1.0, 0.1078], ["Si", 0.3333, 0.3333, 0.1078], ["Si", 0.5, 0.6667, 0.1078], ["Si", 0.5, 0.1667, 0.1078], ["Si", 0.6667, 0.5, 0.1078], ["Si", 0.8333, 0.8333, 0.1078], ["Si", 0.6667, 1.0, 0.1078], ["Si", 0.8333, 0.3333, 0.1078], ["Si", 0.0, 0.6667, 0.1078], ["Si", 0.0, 0.1667, 0.1078], ["C", 0.1667, 0.6667, 0.1213], ["C", 0.3333, 0.0, 0.1213], ["C", 0.1667, 0.1667, 0.1213], ["C", 0.3333, 0.5, 0.1213], ["C", 0.5, 0.8333, 0.1213], ["C", 0.5, 0.3333, 0.1213], ["C", 0.6667, 0.6667, 0.1213], ["C", 0.8333, 0.0, 0.1213], ["C", 0.6667, 0.1667, 0.1213], ["C", 0.8333, 0.5, 0.1213], ["C", 0.0, 0.8333, 0.1213], ["C", 0.0, 0.3333, 0.1213], ["Si", 0.1667, 0.6667, 0.1618], ["Si", 0.3333, 0.0, 0.1618], ["Si", 0.1667, 0.1667, 0.1618], ["Si", 0.3333, 0.5, 0.1618], ["Si", 0.5, 0.8333, 0.1618], ["Si", 0.5, 0.3333, 0.1618], ["Si", 0.6667, 0.6667, 0.1618], ["Si", 0.8333, 0.0, 0.1618], ["Si", 0.6667, 0.1667, 0.1618], ["Si", 0.8333, 0.5, 0.1618], ["Si", 0.0, 0.8333, 0.1618], ["Si", 0.0, 0.3333, 0.1618], ["C", 1.0, 0.5, 0.1751], ["C", 0.1667, 0.8333, 0.1751], ["C", 0.0, 0.0, 0.1751], ["C", 0.1667, 0.3333, 0.1751], ["C", 0.3333, 0.6667, 0.1751], ["C", 0.3333, 0.1667, 0.1751], ["C", 0.5, 0.5, 0.1751], ["C", 0.6667, 0.8333, 0.1751], ["C", 0.5, 1.0, 0.1751], ["C", 0.6667, 0.3333, 0.1751], ["C", 0.8333, 0.6667, 0.1751], ["C", 0.8333, 0.1667, 0.1751], ["Si", 1.0, 0.5, 0.2157], ["Si", 0.1667, 0.8333, 0.2157], ["Si", 0.0, 0.0, 0.2157], ["Si", 0.1667, 0.3333, 0.2157], ["Si", 0.3333, 0.6667, 0.2157], ["Si", 0.3333, 0.1667, 0.2157], ["Si", 0.5, 0.5, 0.2157], ["Si", 0.6667, 0.8333, 0.2157], ["Si", 0.5, 1.0, 0.2157], ["Si", 0.6667, 0.3333, 0.2157], ["Si", 0.8333, 0.6667, 0.2157], ["Si", 0.8333, 0.1667, 0.2157], ["C", 0.1667, 0.6667, 0.2292], ["C", 0.3333, 0.0, 0.2292], ["C", 0.1667, 0.1667, 0.2292], ["C", 0.3333, 0.5, 0.2292], ["C", 0.5, 0.8333, 0.2292], ["C", 0.5, 0.3333, 0.2292], ["C", 0.6667, 0.6667, 0.2292], ["C", 0.8333, 0.0, 0.2292], ["C", 0.6667, 0.1667, 0.2292], ["C", 0.8333, 0.5, 0.2292], ["C", 0.0, 0.8333, 0.2292], ["C", 0.0, 0.3333, 0.2292], ["H", 0.1667, 0.6667, 0.2521], ["H", 0.3333, 0.0, 0.2521], ["H", 0.1667, 0.1667, 0.2521], ["H", 0.3333, 0.5, 0.2521], ["H", 0.5, 0.8333, 0.2521], ["H", 0.5, 0.3333, 0.2521], ["H", 0.6667, 0.6667, 0.2521], ["H", 0.8333, 0.0, 0.2521], ["H", 0.6667, 0.1667, 0.2521], ["H", 0.8333, 0.5, 0.2521], ["H", 0.0, 0.8333, 0.2521], ["H", 0.0, 0.3333, 0.2521], ["O", 0.8403, 0.1776, 0.6211], ["Zn", 0.6663, 0.1479, 0.642], ["O", 0.4143, 0.4014, 0.7251], ["Y", 0.1155, 0.7093, 0.6561], ["O", 0.0095, 0.5059, 0.9634], ["O", 0.1726, 0.3404, 0.9652], ["Zn", 0.5698, 0.0901, 0.7601], ["Y", 0.8656, 0.1162, 0.8808], ["O", 0.387, 0.5958, 0.6784], ["Y", 0.8331, 0.831, 0.6527], ["Zn", 0.5359, 0.3156, 0.729], ["O", 0.8393, 0.6728, 0.9658], ["Y", 0.3438, 0.7361, 0.8185], ["Y", 0.0209, 0.8454, 0.81], ["O", 0.3459, 0.6698, 0.9644], ["Zn", 0.3238, 0.4735, 0.6453], ["O", 0.1663, 0.7425, 0.7985], ["Y", 0.443, 0.3558, 0.9325], ["Zn", 0.959, 0.0109, 0.7625], ["Zn", 0.7172, 0.8716, 0.8223], ["O", 0.3298, 0.166, 0.622], ["O", 0.7464, 0.8208, 0.7401], ["O", 0.6633, 0.727, 0.9091], ["Y", 0.5218, 0.8318, 0.9301], ["O", 0.5603, 0.8683, 0.7974], ["Y", 0.8457, 0.76, 0.8812], ["O", 0.0171, 0.7601, 0.9114], ["O", 0.8674, 0.1322, 0.7534], ["O", 0.6643, 0.8285, 0.6219], ["Zn", 0.6917, 0.6873, 0.9466], ["O", 0.5611, 0.9713, 0.7296], ["Zn", 0.36, 0.1765, 0.7939], ["O", 0.3041, 0.7166, 0.9093], ["Y", 0.9726, 0.3184, 0.6591], ["O", 0.3675, 0.5387, 0.8183], ["O", 0.8433, 0.67, 0.6214], ["O", 0.7233, 0.5244, 0.7301], ["O", 0.1517, 0.4796, 0.7596], ["O", 0.0492, 0.2502, 0.8456], ["O", 0.9777, 0.7771, 0.6788], ["O", 0.1618, 0.2062, 0.7533], ["O", 0.0725, 0.6418, 0.7242], ["O", 0.5155, 0.5193, 0.9651], ["O", 0.6528, 0.344, 0.9648], ["O", 0.2161, 0.0558, 0.82], ["Zn", 0.2095, 0.0265, 0.7411], ["Zn", 0.8015, 0.6913, 0.7579], ["Y", 0.023, 0.5882, 0.7688], ["O", 0.8348, 0.6026, 0.7905], ["Zn", 0.0332, 0.2994, 0.7405], ["O", 0.3258, 0.6573, 0.6225], ["Zn", 0.5807, 0.8305, 0.7578], ["O", 0.3559, 0.3086, 0.8556], ["Y", 0.7815, 0.022, 0.7085], ["O", 0.6657, 0.8273, 0.6818], ["O", 0.0016, 0.7263, 0.8514], ["O", 0.7584, 0.157, 0.6768], ["O", 0.4064, 0.9408, 0.8466], ["O", 0.5685, 0.287, 0.9068], ["O", 0.4084, 0.1273, 0.7557], ["O", 0.9092, 0.9815, 0.8036], ["Y", 0.485, 0.3146, 0.6566], ["Y", 0.1892, 0.5067, 0.9333], ["O", 0.2757, 0.0267, 0.8956], ["O", 0.1513, 0.328, 0.6228], ["Zn", 0.1406, 0.1242, 0.8503], ["O", 0.6265, 0.3364, 0.839], ["O", 0.5165, 0.0068, 0.9619], ["O", 0.662, 0.3238, 0.6235], ["O", 0.6744, 0.1857, 0.7925], ["Y", 0.8979, 0.1941, 0.8059], ["O", 0.0986, 0.3635, 0.7016], ["Zn", 0.1445, 0.1411, 0.6429], ["O", 0.7126, 0.7132, 0.8414], ["Zn", 0.9924, 0.187, 0.9464], ["O", 0.1928, 0.6102, 0.854], ["O", 0.1689, 0.8413, 0.6206], ["O", 0.4834, 0.4821, 0.6223], ["Zn", 0.0811, 0.9652, 0.6982], ["O", 0.4874, 0.3806, 0.7886], ["O", 0.6626, 0.0336, 0.9059], ["Y", 0.2111, 0.8041, 0.8801], ["O", 0.0098, 0.504, 0.6226], ["O", 0.9842, 0.2899, 0.9124], ["O", 0.0293, 0.8695, 0.7615], ["O", 0.7479, 0.0625, 0.8398], ["O", 0.0021, 0.0191, 0.9629], ["Zn", 0.2238, 0.2617, 0.7089], ["O", 0.6675, 0.8381, 0.9655], ["Y", 0.5823, 0.6171, 0.7075], ["Zn", 0.992, 0.6586, 0.9463], ["Zn", 0.0135, 0.5682, 0.8351], ["O", 0.5023, 0.1973, 0.6938], ["O", 0.163, 0.8361, 0.9646], ["Zn", 0.8902, 0.5891, 0.705], ["O", 0.8295, 0.1769, 0.966], ["Y", 0.2484, 0.6033, 0.7146], ["O", 0.2747, 0.2818, 0.6689], ["O", 0.3101, 0.4257, 0.9081], ["Zn", 0.4357, 0.0025, 0.7019], ["O", 0.6583, 0.5353, 0.671], ["O", 0.3241, 0.8201, 0.6823], ["Y", 0.4898, 0.8047, 0.6537], ["O", 0.9275, 0.4918, 0.6728], ["O", 0.5053, 0.9918, 0.6229], ["O", 0.4352, 0.6479, 0.7426], ["O", 0.3232, 0.1675, 0.9623], ["O", 0.9802, 0.9939, 0.8784], ["O", 0.9393, 0.4219, 0.8069], ["Y", 0.3394, 0.4418, 0.7683], ["Zn", 0.7346, 0.3898, 0.804], ["Y", 0.5446, 0.4864, 0.83], ["O", 0.9666, 0.0422, 0.6795], ["Y", 0.2424, 0.434, 0.8632], ["O", 0.9935, 0.993, 0.6209], ["Zn", 0.7945, 0.5075, 0.6469], ["Y", 0.6806, 0.2018, 0.9355], ["Zn", 0.574, 0.0478, 0.8234], ["Y", 0.4579, 0.1764, 0.868], ["Y", 0.1487, 0.9801, 0.9339]]}, "structure_after_r2scan": {"lattice_angstrom": [[9.228, 5.328, 0.0], [-9.228, 5.328, 0.0], [0.0, 0.0, 46.696]], "sites_fractional": [["Si", 0.0025, 0.4995, 0.5871], ["Si", 0.1676, 0.8357, 0.5861], ["Si", 0.9981, 0.997, 0.5863], ["Si", 0.1634, 0.3312, 0.5867], ["Si", 0.3297, 0.6626, 0.5871], ["Si", 0.3348, 0.1637, 0.5863], ["Si", 0.4983, 0.495, 0.5876], ["Si", 0.667, 0.83, 0.5873], ["Si", 0.4985, 0.9946, 0.5874], ["Si", 0.666, 0.3295, 0.5868], ["Si", 0.836, 0.6657, 0.587], ["Si", 0.836, 0.1664, 0.5861], ["C", 0.1665, 0.6667, 0.5734], ["C", 0.3358, 0.999, 0.573], ["C", 0.1663, 0.1649, 0.5739], ["C", 0.3321, 0.4972, 0.574], ["C", 0.4989, 0.8291, 0.5741], ["C", 0.5012, 0.3313, 0.5734], ["C", 0.6666, 0.6631, 0.5743], ["C", 0.8323, 0.9977, 0.5734], ["C", 0.6658, 0.1632, 0.5739], ["C", 0.8333, 0.4972, 0.5743], ["C", 0.9992, 0.8322, 0.5729], ["C", 0.0004, 0.3331, 0.5729], ["Si", 0.1667, 0.6666, 0.5331], ["Si", 0.3341, 0.9998, 0.5329], ["Si", 0.1664, 0.1663, 0.5331], ["Si", 0.333, 0.4995, 0.5332], ["Si", 0.4996, 0.8325, 0.5333], ["Si", 0.5004, 0.3331, 0.533], ["Si", 0.6666, 0.6659, 0.5334], ["Si", 0.8329, 0.9993, 0.533], ["Si", 0.666, 0.1659, 0.5331], ["Si", 0.8332, 0.4995, 0.5333], ["Si", 0.9995, 0.8331, 0.5328], ["Si", 0.0003, 0.3336, 0.5328], ["C", 0.1667, 0.5, 0.5196], ["C", 0.3333, 0.8333, 0.5196], ["C", 0.1667, 1.0, 0.5196], ["C", 0.3333, 0.3333, 0.5196], ["C", 0.5, 0.6667, 0.5196], ["C", 0.5, 0.1667, 0.5196], ["C", 0.6667, 0.5, 0.5196], ["C", 0.8333, 0.8333, 0.5196], ["C", 0.6667, 1.0, 0.5196], ["C", 0.8333, 0.3333, 0.5196], ["C", 0.0, 0.6667, 0.5196], ["C", 0.0, 0.1667, 0.5196], ["Si", 0.1667, 0.5, 0.479], ["Si", 0.3333, 0.8333, 0.479], ["Si", 0.1667, 1.0, 0.479], ["Si", 0.3333, 0.3333, 0.479], ["Si", 0.5, 0.6667, 0.479], ["Si", 0.5, 0.1667, 0.479], ["Si", 0.6667, 0.5, 0.479], ["Si", 0.8333, 0.8333, 0.479], ["Si", 0.6667, 1.0, 0.479], ["Si", 0.8333, 0.3333, 0.479], ["Si", 0.0, 0.6667, 0.479], ["Si", 0.0, 0.1667, 0.479], ["C", 0.1667, 0.6667, 0.4655], ["C", 0.3333, 0.0, 0.4655], ["C", 0.1667, 0.1667, 0.4655], ["C", 0.3333, 0.5, 0.4655], ["C", 0.5, 0.8333, 0.4655], ["C", 0.5, 0.3333, 0.4655], ["C", 0.6667, 0.6667, 0.4655], ["C", 0.8333, 0.0, 0.4655], ["C", 0.6667, 0.1667, 0.4655], ["C", 0.8333, 0.5, 0.4655], ["C", 0.0, 0.8333, 0.4655], ["C", 0.0, 0.3333, 0.4655], ["Si", 0.1667, 0.6667, 0.4251], ["Si", 0.3333, 0.0, 0.4251], ["Si", 0.1667, 0.1667, 0.4251], ["Si", 0.3333, 0.5, 0.4251], ["Si", 0.5, 0.8333, 0.4251], ["Si", 0.5, 0.3333, 0.4251], ["Si", 0.6667, 0.6667, 0.4251], ["Si", 0.8333, 0.0, 0.4251], ["Si", 0.6667, 0.1667, 0.4251], ["Si", 0.8333, 0.5, 0.4251], ["Si", 0.0, 0.8333, 0.4251], ["Si", 0.0, 0.3333, 0.4251], ["C", 1.0, 0.5, 0.4117], ["C", 0.1667, 0.8333, 0.4117], ["C", 0.0, 0.0, 0.4117], ["C", 0.1667, 0.3333, 0.4117], ["C", 0.3333, 0.6667, 0.4117], ["C", 0.3333, 0.1667, 0.4117], ["C", 0.5, 0.5, 0.4117], ["C", 0.6667, 0.8333, 0.4117], ["C", 0.5, 1.0, 0.4117], ["C", 0.6667, 0.3333, 0.4117], ["C", 0.8333, 0.6667, 0.4117], ["C", 0.8333, 0.1667, 0.4117], ["Si", 1.0, 0.5, 0.3712], ["Si", 0.1667, 0.8333, 0.3712], ["Si", 0.0, 0.0, 0.3712], ["Si", 0.1667, 0.3333, 0.3712], ["Si", 0.3333, 0.6667, 0.3712], ["Si", 0.3333, 0.1667, 0.3712], ["Si", 0.5, 0.5, 0.3712], ["Si", 0.6667, 0.8333, 0.3712], ["Si", 0.5, 1.0, 0.3712], ["Si", 0.6667, 0.3333, 0.3712], ["Si", 0.8333, 0.6667, 0.3712], ["Si", 0.8333, 0.1667, 0.3712], ["C", 0.1667, 0.6667, 0.3577], ["C", 0.3333, 0.0, 0.3577], ["C", 0.1667, 0.1667, 0.3577], ["C", 0.3333, 0.5, 0.3577], ["C", 0.5, 0.8333, 0.3577], ["C", 0.5, 0.3333, 0.3577], ["C", 0.6667, 0.6667, 0.3577], ["C", 0.8333, 0.0, 0.3577], ["C", 0.6667, 0.1667, 0.3577], ["C", 0.8333, 0.5, 0.3577], ["C", 0.0, 0.8333, 0.3577], ["C", 0.0, 0.3333, 0.3577], ["H", 0.1667, 0.6667, 0.3348], ["H", 0.3333, 0.0, 0.3348], ["H", 0.1667, 0.1667, 0.3348], ["H", 0.3333, 0.5, 0.3348], ["H", 0.5, 0.8333, 0.3348], ["H", 0.5, 0.3333, 0.3348], ["H", 0.6667, 0.6667, 0.3348], ["H", 0.8333, 0.0, 0.3348], ["H", 0.6667, 0.1667, 0.3348], ["H", 0.8333, 0.5, 0.3348], ["H", 0.0, 0.8333, 0.3348], ["H", 0.0, 0.3333, 0.3348], ["Si", 0.0041, 0.5017, 0.9993], ["Si", 0.1696, 0.8354, 0.0004], ["Si", 0.0008, 0.0056, 0.9991], ["Si", 0.1717, 0.3374, 0.0006], ["Si", 0.3397, 0.6717, 0.9998], ["Si", 0.3336, 0.1689, 0.9988], ["Si", 0.5051, 0.5077, 0.0004], ["Si", 0.6691, 0.8387, 0.0007], ["Si", 0.5046, 0.0034, 0.9979], ["Si", 0.6651, 0.3392, 0.9995], ["Si", 0.8367, 0.6702, 0.001], ["Si", 0.8351, 0.1718, 0.0001], ["C", 0.1696, 0.6687, 0.0131], ["C", 0.3373, 0.0036, 0.012], ["C", 0.1684, 0.1687, 0.0131], ["C", 0.337, 0.5041, 0.0136], ["C", 0.5028, 0.8386, 0.0135], ["C", 0.4986, 0.3364, 0.0131], ["C", 0.671, 0.6719, 0.0139], ["C", 0.8359, 0.0051, 0.0132], ["C", 0.6677, 0.1714, 0.0126], ["C", 0.8365, 0.5023, 0.0128], ["C", 0.0031, 0.8388, 0.0131], ["C", 0.0034, 0.3364, 0.0132], ["Si", 0.1671, 0.6667, 0.0537], ["Si", 0.3345, 0.0008, 0.0533], ["Si", 0.1669, 0.1667, 0.0537], ["Si", 0.3339, 0.5006, 0.0539], ["Si", 0.5002, 0.8345, 0.0537], ["Si", 0.4991, 0.3334, 0.0536], ["Si", 0.6672, 0.6674, 0.0541], ["Si", 0.834, 0.0009, 0.0538], ["Si", 0.6664, 0.1671, 0.0534], ["Si", 0.834, 0.4999, 0.0536], ["Si", 0.0004, 0.8347, 0.0537], ["Si", 0.0005, 0.334, 0.0538], ["C", 0.1667, 0.5, 0.0673], ["C", 0.3333, 0.8333, 0.0673], ["C", 0.1667, 1.0, 0.0673], ["C", 0.3333, 0.3333, 0.0673], ["C", 0.5, 0.6667, 0.0673], ["C", 0.5, 0.1667, 0.0673], ["C", 0.6667, 0.5, 0.0673], ["C", 0.8333, 0.8333, 0.0673], ["C", 0.6667, 1.0, 0.0673], ["C", 0.8333, 0.3333, 0.0673], ["C", 0.0, 0.6667, 0.0673], ["C", 0.0, 0.1667, 0.0673], ["Si", 0.1667, 0.5, 0.1078], ["Si", 0.3333, 0.8333, 0.1078], ["Si", 0.1667, 1.0, 0.1078], ["Si", 0.3333, 0.3333, 0.1078], ["Si", 0.5, 0.6667, 0.1078], ["Si", 0.5, 0.1667, 0.1078], ["Si", 0.6667, 0.5, 0.1078], ["Si", 0.8333, 0.8333, 0.1078], ["Si", 0.6667, 1.0, 0.1078], ["Si", 0.8333, 0.3333, 0.1078], ["Si", 0.0, 0.6667, 0.1078], ["Si", 0.0, 0.1667, 0.1078], ["C", 0.1667, 0.6667, 0.1213], ["C", 0.3333, 0.0, 0.1213], ["C", 0.1667, 0.1667, 0.1213], ["C", 0.3333, 0.5, 0.1213], ["C", 0.5, 0.8333, 0.1213], ["C", 0.5, 0.3333, 0.1213], ["C", 0.6667, 0.6667, 0.1213], ["C", 0.8333, 0.0, 0.1213], ["C", 0.6667, 0.1667, 0.1213], ["C", 0.8333, 0.5, 0.1213], ["C", 0.0, 0.8333, 0.1213], ["C", 0.0, 0.3333, 0.1213], ["Si", 0.1667, 0.6667, 0.1618], ["Si", 0.3333, 0.0, 0.1618], ["Si", 0.1667, 0.1667, 0.1618], ["Si", 0.3333, 0.5, 0.1618], ["Si", 0.5, 0.8333, 0.1618], ["Si", 0.5, 0.3333, 0.1618], ["Si", 0.6667, 0.6667, 0.1618], ["Si", 0.8333, 0.0, 0.1618], ["Si", 0.6667, 0.1667, 0.1618], ["Si", 0.8333, 0.5, 0.1618], ["Si", 0.0, 0.8333, 0.1618], ["Si", 0.0, 0.3333, 0.1618], ["C", 1.0, 0.5, 0.1751], ["C", 0.1667, 0.8333, 0.1751], ["C", 0.0, 0.0, 0.1751], ["C", 0.1667, 0.3333, 0.1751], ["C", 0.3333, 0.6667, 0.1751], ["C", 0.3333, 0.1667, 0.1751], ["C", 0.5, 0.5, 0.1751], ["C", 0.6667, 0.8333, 0.1751], ["C", 0.5, 1.0, 0.1751], ["C", 0.6667, 0.3333, 0.1751], ["C", 0.8333, 0.6667, 0.1751], ["C", 0.8333, 0.1667, 0.1751], ["Si", 1.0, 0.5, 0.2157], ["Si", 0.1667, 0.8333, 0.2157], ["Si", 0.0, 0.0, 0.2157], ["Si", 0.1667, 0.3333, 0.2157], ["Si", 0.3333, 0.6667, 0.2157], ["Si", 0.3333, 0.1667, 0.2157], ["Si", 0.5, 0.5, 0.2157], ["Si", 0.6667, 0.8333, 0.2157], ["Si", 0.5, 1.0, 0.2157], ["Si", 0.6667, 0.3333, 0.2157], ["Si", 0.8333, 0.6667, 0.2157], ["Si", 0.8333, 0.1667, 0.2157], ["C", 0.1667, 0.6667, 0.2292], ["C", 0.3333, 0.0, 0.2292], ["C", 0.1667, 0.1667, 0.2292], ["C", 0.3333, 0.5, 0.2292], ["C", 0.5, 0.8333, 0.2292], ["C", 0.5, 0.3333, 0.2292], ["C", 0.6667, 0.6667, 0.2292], ["C", 0.8333, 0.0, 0.2292], ["C", 0.6667, 0.1667, 0.2292], ["C", 0.8333, 0.5, 0.2292], ["C", 0.0, 0.8333, 0.2292], ["C", 0.0, 0.3333, 0.2292], ["H", 0.1667, 0.6667, 0.2521], ["H", 0.3333, 0.0, 0.2521], ["H", 0.1667, 0.1667, 0.2521], ["H", 0.3333, 0.5, 0.2521], ["H", 0.5, 0.8333, 0.2521], ["H", 0.5, 0.3333, 0.2521], ["H", 0.6667, 0.6667, 0.2521], ["H", 0.8333, 0.0, 0.2521], ["H", 0.6667, 0.1667, 0.2521], ["H", 0.8333, 0.5, 0.2521], ["H", 0.0, 0.8333, 0.2521], ["H", 0.0, 0.3333, 0.2521], ["O", 0.8432, 0.1757, 0.6209], ["Zn", 0.6683, 0.1441, 0.6401], ["O", 0.4212, 0.41, 0.7258], ["Y", 0.1109, 0.7054, 0.6531], ["O", 0.0142, 0.5032, 0.9633], ["O", 0.1758, 0.3394, 0.9653], ["Zn", 0.5769, 0.0836, 0.7588], ["Y", 0.8671, 0.1045, 0.8792], ["O", 0.3932, 0.5903, 0.6778], ["Y", 0.8436, 0.8341, 0.6531], ["Zn", 0.5266, 0.3024, 0.7281], ["O", 0.8411, 0.6714, 0.9657], ["Y", 0.3396, 0.7228, 0.8207], ["Y", 0.0255, 0.8293, 0.8066], ["O", 0.3516, 0.6738, 0.9651], ["Zn", 0.3271, 0.473, 0.6435], ["O", 0.1627, 0.7214, 0.798], ["Y", 0.4531, 0.3553, 0.9344], ["Zn", 0.8838, 0.9358, 0.7611], ["Zn", 0.717, 0.8596, 0.8225], ["O", 0.3362, 0.1633, 0.6211], ["O", 0.7038, 0.7608, 0.7455], ["O", 0.6859, 0.7529, 0.9093], ["Y", 0.5293, 0.8369, 0.9304], ["O", 0.5522, 0.8512, 0.7984], ["Y", 0.8528, 0.7607, 0.8807], ["O", 0.0189, 0.7541, 0.9111], ["O", 0.8537, 0.0979, 0.7517], ["O", 0.6704, 0.8276, 0.6225], ["Zn", 0.6991, 0.6953, 0.9467], ["O", 0.5466, 0.9523, 0.7294], ["Zn", 0.4277, 0.2073, 0.7993], ["O", 0.3133, 0.7199, 0.9101], ["Y", 0.9771, 0.3205, 0.6566], ["O", 0.3519, 0.5212, 0.8216], ["O", 0.8502, 0.6713, 0.6224], ["O", 0.7153, 0.4892, 0.7303], ["O", 0.0933, 0.3893, 0.7723], ["O", 0.0451, 0.2367, 0.8429], ["O", 0.9729, 0.7591, 0.6818], ["O", 0.175, 0.2079, 0.7465], ["O", 0.0613, 0.6101, 0.7284], ["O", 0.5199, 0.5232, 0.9652], ["O", 0.65, 0.343, 0.9647], ["O", 0.2182, 0.0669, 0.8074], ["Zn", 0.2194, 0.0663, 0.7609], ["Zn", 0.72, 0.6011, 0.7636], ["Y", 0.0172, 0.5457, 0.7716], ["O", 0.8491, 0.5945, 0.7909], ["Zn", 0.025, 0.2669, 0.7384], ["O", 0.3226, 0.6542, 0.6227], ["Zn", 0.5476, 0.8033, 0.7581], ["O", 0.3372, 0.2826, 0.857], ["Y", 0.7697, 0.0184, 0.7068], ["O", 0.6663, 0.8198, 0.6819], ["O", 0.0116, 0.7356, 0.8496], ["O", 0.761, 0.1573, 0.6757], ["O", 0.4036, 0.9368, 0.8462], ["O", 0.5788, 0.2933, 0.9056], ["O", 0.429, 0.1442, 0.7591], ["O", 0.904, 0.9536, 0.8024], ["Y", 0.4856, 0.3045, 0.6552], ["Y", 0.2046, 0.5127, 0.935], ["O", 0.2853, 0.0184, 0.8984], ["O", 0.152, 0.327, 0.6226], ["Zn", 0.141, 0.1183, 0.8433], ["O", 0.5718, 0.2914, 0.8308], ["O", 0.5185, 0.0069, 0.9623], ["O", 0.6633, 0.3205, 0.6233], ["O", 0.6844, 0.1796, 0.7907], ["Y", 0.9116, 0.1934, 0.8035], ["O", 0.0968, 0.3617, 0.7017], ["Zn", 0.1607, 0.1447, 0.6393], ["O", 0.7, 0.6964, 0.8431], ["Zn", 0.0014, 0.1892, 0.9454], ["O", 0.1888, 0.5994, 0.8572], ["O", 0.1708, 0.8488, 0.6204], ["O", 0.4877, 0.4791, 0.6225], ["Zn", 0.0158, 0.8968, 0.7115], ["O", 0.5215, 0.4335, 0.7868], ["O", 0.6694, 0.0417, 0.9055], ["Y", 0.2116, 0.7981, 0.8819], ["O", 0.0086, 0.5021, 0.6222], ["O", 0.0205, 0.2868, 0.9076], ["O", 0.0399, 0.8901, 0.752], ["O", 0.7497, 0.0508, 0.8383], ["O", 0.0049, 0.0179, 0.9631], ["Zn", 0.2341, 0.2767, 0.7065], ["O", 0.6692, 0.8397, 0.9659], ["Y", 0.5853, 0.604, 0.7045], ["Zn", 0.9924, 0.654, 0.9467], ["Zn", 0.0152, 0.5651, 0.838], ["O", 0.4766, 0.176, 0.6943], ["O", 0.1632, 0.8309, 0.9652], ["Zn", 0.8858, 0.5611, 0.7063], ["O", 0.8373, 0.1798, 0.9649], ["Y", 0.2442, 0.6023, 0.7104], ["O", 0.2761, 0.2772, 0.6679], ["O", 0.334, 0.4387, 0.9094], ["Zn", 0.4252, 0.986, 0.7005], ["O", 0.6592, 0.5176, 0.6716], ["O", 0.3145, 0.8049, 0.6816], ["Y", 0.493, 0.8007, 0.6518], ["O", 0.9332, 0.4872, 0.6727], ["O", 0.5038, 0.9862, 0.6231], ["O", 0.377, 0.6284, 0.7469], ["O", 0.3251, 0.165, 0.9629], ["O", 0.986, 0.9872, 0.8737], ["O", 0.9198, 0.4025, 0.8153], ["Y", 0.3248, 0.4274, 0.7685], ["Zn", 0.7339, 0.3801, 0.8052], ["Y", 0.5253, 0.4823, 0.8323], ["O", 0.9622, 0.0154, 0.6896], ["Y", 0.2209, 0.4092, 0.868], ["O", 0.9939, 0.9959, 0.6219], ["Zn", 0.7975, 0.5002, 0.6457], ["Y", 0.6786, 0.1989, 0.9367], ["Zn", 0.5763, 0.0348, 0.822], ["Y", 0.4544, 0.1624, 0.8703], ["Y", 0.1532, 0.9769, 0.9361]]}, "definitions": "The barrier for holes is the channel's valence edge less the insulator's, and that for electrons is the insulator's conduction edge less the channel's. By our own rule, the glass's valence edge passes over one filled level for every 20 anions, which in oxides usually puts it 0.2 to 0.7 eV under the highest, and with nitrogen can put it further. Its conduction edge passes over up to as many empty levels that are spread over fewer than ten atoms.", "run_times": ["r²SCAN and HSE06 on the channel's crystal (8 atoms): 8 s on 16 vCPUs (Intel Xeon).", "melt, quench and vibrations of the glass with PET-MAD, 6 runs (117 atoms): 1,657 to 2,624 s each on 4 vCPUs (AMD EPYC).", "r²SCAN relaxation of the glass in the DFT code, 6 runs (117 atoms): 136 to 1,255 s each on 16 vCPUs (AMD EPYC, Intel Xeon).", "levels of the glass in the DFT code, once with HSE06 and twice with dielectric-dependent PBE0, 6 runs (117 atoms): 314 to 1,320 s each on 16 vCPUs (AMD EPYC, Intel Xeon).", "melt and quench of the insulator on the channel with PET-MAD, 10 runs (288 atoms): 622 to 1,506 s each on 16 vCPUs (AMD EPYC, Intel Xeon).", "r²SCAN relaxation of the stack in the DFT code, 10 runs (384 atoms): 258 to 739 s each on 16 vCPUs (AMD EPYC, Intel Xeon)."]}